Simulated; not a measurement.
{"formula": "Cu2MnTe2", "space_group": "F-43m", "property": "phonon spectrum", "method": {"name": "harmonic phonons by finite displacements in r²SCAN", "program": "The DFT code for the forces and phonopy 4.13 for the interpolation, with our own scripts for the force constants and sums", "known_error": "In our tests of r²SCAN on magnetic insulators, mostly with a U, the highest optical frequency at Γ, without any longitudinal shift, was typically 1% from the measured one and at worst 35% (17 crystals), and the entropy, which lacks the spins' part, up to 22% too low (4)."}, "notes": ["The force constants are from frozen waves at 5 distinct wavevectors, on a superlattice that is at least 16 Å across.", "Its magnetic state has less symmetry than its space group, as has any distortion that comes with it, which can split modes, and where it makes two kinds of one named point, the softer is listed.", "The LO–TO splitting is from Born charges and ε∞ found by perturbation theory with PBEsol+U, on the crystal as relaxed in PBEsol+U, with a U of 3.9 eV on Mn, so the longitudinal modes and the highest frequency are less sure than the rest.", "The optical frequencies at Γ are without the shift of the longitudinal modes.", "The sums over the modes are given whether or not the crystal survives to each temperature, and leave out anharmonicity, thermal expansion and the spins' part.", "An instability between the calculated wavevectors could be missed, as could a weak one to a uniform strain.", "The Debye temperature is that of a Debye spectrum with the same mean frequency, and can lie far from the usual one, which rests on the sound waves.", "The dispersion's lines are in the reciprocal axes of the conventional cell, and run from Γ up to the wave that doubles the primitive cell. A point with * is interpolated, which is least sure for the lowest branches, and can make a real mode imaginary. At ζ = 0 the longitudinal modes have their shift for that direction. The moments make some equivalent directions unlike. Each line is only one of those, and its indices don't say which.", "The values leave out spin–orbit coupling.", "The remaining notes are on the crystal's structure and ground state.", "With spin–orbit coupling a gap in r²SCAN is usually too narrow, so it needn't be nearer the real one than the gap without.", "r²SCAN can choose the wrong magnetic order, or give one to a crystal that really has none."], "caution": "The crystal's structure or ground state is in some doubt; see the notes after the results.", "structure": {"cell": {"a": 12.035}, "sites": [["Cu", "4a", 0, 0, 0], ["Cu", "4c", 0.25, 0.25, 0.25], ["Cu", "24f", 0.2484, 0, 0], ["Mn", "16e", 0.6259, 0.6259, 0.6259], ["Te", "16e", 0.3729, 0.3729, 0.3729], ["Te", "16e", 0.8711, 0.8711, 0.8711]], "relaxed_in": "r²SCAN", "starting_structure": "a calculated one from the Materials Project"}, "values": {"has_imaginary_modes": false, "highest_frequency_cm-1": 202, "optical_frequencies_at_gamma_cm-1": [31, 33, 36, 38, 38, 49, 49, 50, 50, 50, 50, 73, 73, 73, 74, 89, 91, 91, 104, 106, 106, 108, 108, 108, 117, 118, 118, 118, 119, 141, 145, 145, 145, 146, 149, 149, 150, 150, 151, 151, 151, 152, 160, 160, 160, 170, 170, 171, 172, 173, 174, 193, 194, 194, 196, 196, 197], "highest_longitudinal_frequency_at_gamma_cm-1": 198, "frequencies_at_zone_boundary_cm-1": {"L": [25, 27, 31, 33, 40, 41, 42, 57, 58, 59, 68, 69, 70, 72, 74, 74, 80, 87, 88, 88, 91, 96, 102, 102, 110, 110, 111, 115, 118, 119, 122, 125, 126, 136, 138, 138, 140, 142, 143, 145, 145, 151, 155, 156, 159, 161, 161, 163, 167, 172, 172, 174, 174, 179, 188, 188, 194, 195, 196, 202], "X": [28, 30, 36, 42, 46, 47, 52, 52, 55, 63, 65, 74, 74, 75, 77, 82, 83, 83, 88, 88, 90, 99, 101, 101, 110, 111, 112, 113, 115, 116, 124, 126, 127, 129, 135, 136, 137, 142, 143, 144, 146, 153, 153, 153, 159, 160, 160, 165, 170, 172, 173, 175, 176, 181, 185, 191, 191, 195, 196, 196]}, "dispersion_cm-1": {"(ζ, 0, 0)": {"ζ = 0": [0, 0, 0, 31, 33, 36, 38, 38, 49, 50, 50, 50, 50, 51, 73, 73, 73, 74, 89, 91, 94, 104, 106, 106, 108, 108, 108, 117, 118, 118, 119, 125, 141, 145, 145, 146, 146, 149, 150, 150, 151, 151, 151, 152, 156, 160, 160, 163, 170, 170, 171, 172, 173, 174, 193, 194, 195, 196, 196, 197], "ζ = 1/2*": [28, 29, 31, 34, 36, 37, 49, 52, 53, 53, 56, 62, 62, 62, 74, 75, 78, 80, 84, 86, 94, 102, 102, 102, 109, 110, 111, 118, 119, 121, 123, 123, 131, 135, 142, 142, 144, 145, 146, 147, 148, 152, 152, 153, 155, 160, 160, 165, 171, 171, 172, 173, 174, 177, 191, 191, 191, 196, 197, 197], "ζ = 1": [30, 34, 34, 41, 47, 48, 53, 54, 55, 63, 65, 75, 75, 75, 76, 82, 82, 84, 87, 87, 88, 98, 99, 102, 110, 110, 111, 113, 116, 117, 123, 125, 126, 129, 136, 137, 138, 143, 144, 144, 146, 153, 153, 153, 158, 159, 160, 165, 170, 173, 173, 175, 176, 181, 185, 188, 188, 197, 197, 197]}, "(ζ, ζ, 0)": {"ζ = 0": [0, 0, 0, 31, 33, 36, 38, 38, 49, 49, 50, 50, 50, 51, 73, 73, 73, 74, 89, 91, 93, 104, 106, 106, 108, 108, 108, 117, 118, 118, 119, 125, 141, 145, 145, 146, 146, 149, 149, 150, 151, 151, 151, 152, 156, 160, 160, 163, 170, 170, 171, 172, 173, 174, 193, 194, 195, 196, 197, 197], "ζ = 1/2*": [21, 30, 33, 35, 43, 47, 50, 52, 57, 59, 61, 67, 69, 71, 73, 75, 77, 84, 85, 88, 92, 98, 102, 102, 110, 111, 112, 117, 118, 121, 123, 125, 127, 128, 135, 138, 143, 144, 145, 146, 149, 152, 153, 153, 155, 161, 162, 163, 169, 172, 172, 173, 175, 179, 188, 190, 193, 196, 196, 198], "ζ = 1": [29, 30, 34, 41, 46, 48, 52, 53, 54, 63, 67, 74, 74, 75, 76, 81, 82, 83, 87, 88, 89, 97, 100, 103, 110, 111, 112, 112, 115, 115, 123, 127, 127, 129, 135, 135, 137, 141, 143, 144, 147, 153, 153, 153, 159, 160, 160, 165, 170, 173, 173, 175, 176, 180, 185, 189, 191, 194, 196, 196]}, "(ζ, ζ, ζ)": {"ζ = 0": [0, 0, 0, 31, 33, 36, 38, 38, 49, 49, 50, 50, 50, 51, 73, 73, 73, 74, 89, 91, 93, 104, 106, 106, 108, 108, 108, 117, 118, 118, 119, 125, 141, 145, 145, 146, 146, 149, 149, 150, 151, 151, 151, 152, 156, 160, 160, 163, 170, 170, 171, 172, 173, 174, 193, 194, 195, 196, 197, 197], "ζ = 1/4*": [17, 18, 31, 33, 39, 40, 41, 51, 51, 52, 54, 61, 61, 61, 72, 76, 77, 78, 86, 87, 92, 102, 103, 104, 109, 110, 111, 117, 118, 122, 123, 124, 133, 138, 143, 143, 145, 146, 146, 147, 147, 151, 154, 154, 155, 161, 161, 163, 170, 171, 172, 173, 173, 177, 191, 191, 195, 196, 196, 199], "ζ = 1/2": [25, 27, 31, 33, 40, 41, 42, 57, 58, 59, 68, 69, 70, 72, 74, 74, 80, 87, 88, 88, 91, 96, 102, 102, 110, 110, 111, 115, 118, 119, 122, 125, 126, 136, 138, 138, 140, 142, 143, 145, 145, 151, 155, 156, 159, 161, 161, 163, 167, 172, 172, 174, 174, 179, 188, 188, 194, 195, 196, 202]}}, "density_of_states": {"bin_width_cm-1": 20, "percent_of_modes": [0, 7, 9, 11, 9, 13, 10, 16, 15, 10, 0]}, "mean_frequency_cm-1": 118, "mean_frequency_by_element_cm-1": {"Cu": 119, "Mn": 123, "Te": 114}, "debye_temperature_of_the_mean_frequency_K": 226, "widest_gap_cm-1": 0, "zero_point_energy_meV_per_atom": 21.9, "vibrational_free_energy_meV_per_atom": {"50 K": 21, "100 K": 14, "200 K": -13, "298 K": -51, "600 K": -214, "1000 K": -489}, "vibrational_entropy_J_per_K_mol_atoms": {"50 K": 7.1, "100 K": 17.9, "200 K": 32.9, "298 K": 42.4, "600 K": 59.5, "1000 K": 72.2}, "isochoric_heat_capacity_J_per_K_mol_atoms": {"50 K": 11.3, "100 K": 19.4, "200 K": 23.3, "298 K": 24.2, "600 K": 24.7, "1000 K": 24.9}, "isochoric_specific_heat_at_298_K_J_per_g_K": 0.276, "mean_on_site_force_constant_N_per_m": {"Cu": 63, "Mn": 56, "Te": 114}, "rms_displacement_along_one_axis_at_298_K_Å": {"Cu": 0.151, "Mn": 0.141, "Te": 0.11}, "rms_displacement_along_one_axis_at_0_K_Å": {"Cu": 0.055, "Mn": 0.056, "Te": 0.039}}, "ground_state": {"method": "r²SCAN", "program": "dft", "energy_above_hull_meV_per_atom": 39, "magnetic_order": "antiferromagnetic"}, "notes_on_the_results": {"notes": ["The zone's boundary is listed only where a wave doubles the cell. The softest mode there has 46% of its kinetic energy on Cu and 45% on Te, and moves the atoms mostly across the wavevector. Cu moves furthest.", "The spectrum has no gap wider than 6 cm⁻¹.", "The forces are those of its calculated antiferromagnetic order at 0 K.", "The remaining notes are on the crystal's structure and ground state.", "In its magnetic order, a distortion strains the crystal by up to 0.3% and shifts atoms by up to 0.01 Å, which is averaged out in the structure that is given.", "The ground state's band edges weren't searched for again with spin–orbit coupling, so its gap with that may be too wide.", "Without a U, the gap in r²SCAN of a compound with moments on an open d shell can be several times too narrow."]}, "run_times": {"this_property": ["r²SCAN single point, 143 runs (spin-polarised): from 2.9 min (40 atoms, 64 k-points) to 11 min (80 atoms, 32 k-points) on 16 vCPUs, summing to 18 h.", "PBEsol+U single point (40 atoms, 16 k-points, spin-polarised): 76 s on 4 vCPUs (AMD EPYC).", "PBEsol+U single point, 2 runs (40 atoms, spin-polarised): 79 s (60 k-points) and 82 s (64 k-points) on 16 vCPUs (AMD EPYC).", "PBEsol+U relaxation (40 atoms, 32 k-points, spin-polarised, 4 steps): 78 s on 16 vCPUs (AMD EPYC).", "PBEsol+U single point with band energies, 2 runs (40 atoms, 60 k-points, spin-polarised): 79 s (bands at 4 k-points) and 3.6 min (bands at 58 k-points) on 16 vCPUs (AMD EPYC).", "PBEsol+U DFPT permittivity and Born charges with their ground state (40 atoms, 60 k-points, spin-polarised): 3.4 h on 32 vCPUs (Intel Xeon).", "phonopy, phonon spectrum and thermal properties from given force constants (20 atoms): 7 s on 4 vCPUs (AMD EPYC).", "phonopy, phonon density of states from given force constants (20 atoms): 4 s on 4 vCPUs (AMD EPYC).", "phonopy, phonon dispersion from given force constants (20 atoms): 3 s on 4 vCPUs (AMD EPYC).", "Together these used 396 vCPU-hours."]}}